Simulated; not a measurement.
{"fragment": "CH2OH", "formula": "CH3O", "covered_by": "(Cp)*, 3 in the cell, or 1.8 a nm²", "abbreviations": {"Cp": "cyclopentadienyl, C5H5"}, "face": "Ru(10-15)", "about": "Part of a network of reactions for the thermal atomic layer deposition of Ru on itself. The slab was cut from the crystal at rev-vdW-DF2's lattice (a = 2.711, c = 4.276 Å), and is 7.2 Å thick, with its lowest 50% of atoms held. It has narrow (0001) terraces, between steps of both close-packed sorts. In rev-vdW-DF2's tests of this slab with Cl, CO and an adatom, a finer k-mesh than the energies' moved an energy of adsorption by up to 0.01 eV (0.6%), a wider cell (where the site was the same) by 0.01 eV (0.6%), and more held layers by 0.13 eV (7.0%), where the percentages are of those energies' mean size.", "method": "Plane-wave PAW DFT in our DFT code. rev-vdW-DF2 made the structures and vibrations, from starts that learned potentials proposed, and r²SCAN+rVV10, optB88-vdW and RPBE are single points on those structures. optB88-vdW is close kin to rev-vdW-DF2, so their agreement shows little. RPBE has no dispersion, so it binds large fragments too weakly, to the slab and to each other. A star marks what is adsorbed. Energies are electronic, with no zero-point energy unless they say so. PET-MAD ran with D3 dispersion. The slab is Ru100, with its lowest 50 atoms held, in a cell of 1.69 nm² by 22.5 Å, with a dipole correction. Its k-mesh is 2×2 shifted for structures and 2×2 shifted for energies, which are extrapolated from a Gaussian smearing of 0.2 eV. Each energy had a search for lower electronic states. rev-vdW-DF2's also tested for a magnet, and the other methods have spin only where it found one. In a bond or a structure the slab's atoms are marked (s) and the layer's (l), and z is from the slab's highest atom under the layer alone. Atoms count as bonded within 1.22 times the sum of their covalent radii plus 0.1 Å, and hollows of different stacking aren't told apart. Wavenumbers are with the slab held still, so by the reduced mass the stretch of a bond to one of its atoms is too low, by up to about half where that atom is much the lighter. The layer is held still too, so the stretch of a heavy atom's bond to one of its light atoms can be several times too low. The layer's copies are spectators, and whatever the equation names is added to them. Every structure has that same count, which stay whole on the slab but are arranged anew, and its energy is taken against the layer alone, as its own search arranged it, which needn't be the lowest way. What is added can squeeze the spectators into the rest of a small cell, which can cost more than on a wide face at this coverage. Only a metal atom that is added, bare or in a complex, may bond to spectators, and not if one of its ligands is their like. Any other bond to one counts as another species, and so as another step. Whether such a layer would form, or last at a process's temperature, isn't tested here.", "the_layer_alone_in_rev-vdW-DF2": {"copies_by_their_bonds": {"C to 1 Ru (×4); C to 2 Ru": 2, "C to 1 Ru (×5)": 1}}, "known_errors": ["Against 9 binding energies of H, O and small molecules on Ru, Rh and Ir, derived from measurements, the mean absolute error was 0.33 eV (29% of the mean size) in rev-vdW-DF2, 0.49 (43%) in r²SCAN+rVV10, 0.33 (29%) in optB88-vdW and 0.29 (25%) in RPBE. In rev-vdW-DF2, all of them were too strong. RPBE's error is mostly that of NH₃ and two alkanes, which it binds too weakly or not at all. In rev-vdW-DF2, 7 differences between them of over 0.2 eV (0.61 on average) were 25% off, and 100% had the right sign. So rev-vdW-DF2 missed our pass mark (0.2 eV and 25%, with differences under 50% off and 85% right in sign). Trends between faces are barely tested. No measured case had a halogen, a precursor or a large ligand, or was on Mo or a compound.", "That check is of clean faces. Among spectators only two values were checked, water's binding among O on Ru and CO's barrier to burning among O on Rh (with 0.44 of a layer, against the measured 0.5), and the mean absolute error was 0.18 eV (20% of the mean size) in rev-vdW-DF2, 0.33 (37%) in r²SCAN+rVV10, 0.18 (21%) in optB88-vdW and 0.27 (30%) in RPBE. These are too few for a pass.", "A lower arrangement may exist. A fragment that is no step's reactant has seldom had such a start.", "Of 161 random states and tops on covered faces, a search twice as long from another seed found one lower by over 0.1 eV for 29 (18%), by 1.12 eV at most, and only a higher one for 25. It found one for 1 of the 2 that had none.", "In 14 random cases with no spin in the narrower cells, VASP's r²SCAN+rVV10 gave the saddles' heights over their two ends within 0.008 eV of this program's on average (1.0% of their mean size), and 0.04 eV at worst."], "search": "The learned potential PET-MAD relaxed 66 starts, and then 32 changes to the lowest. Some were set aside, as it bonded to a spectator (6 starts); a spectator broke up (1 start). Another learned potential relaxed the lowest again. DFT relaxed 4 of the proposed structures.", "reaction": "CH4(g) + H2O(g) → CH2OH* + 1.5 H2(g)", "its_energy_eV": {"covered": {"rev-vdW-DF2": 0.71, "r²SCAN+rVV10": 0.71, "optB88-vdW": 0.73, "RPBE": 1.48, "range": "0.77 eV, 85% of their mean size (0.02 eV without RPBE)", "signs": "agree"}, "clean": {"rev-vdW-DF2": 0.36, "r²SCAN+rVV10": 0.32, "optB88-vdW": 0.35, "RPBE": 1.15}}, "rise_from_the_clean_face_eV": {"rev-vdW-DF2": 0.35, "r²SCAN+rVV10": 0.39, "optB88-vdW": 0.38, "RPBE": 0.33, "range": "0.06 eV, 17% of their mean size (0.04 eV without RPBE)", "signs": "agree"}, "in_rev-vdW-DF2": {"bonded": "C to 2 Ru; H to 1 Ru", "bonded_on_the_clean_face": "C to 1 Ru; O to 1 Ru", "bonds_to_the_slab_Å": {"C1–Ru(s)": [2.14, 2.24], "H2–Ru(s)": [1.89]}, "own_bonds_Å": {"C1–H2": 1.19, "C1–H3": 1.1, "C1–O4": 1.42, "O4–H5": 0.99}, "bader_charge_e": -0.29, "bader_charges_e": {"C1": 0.2, "H2": -0.02, "H3": 0.05, "O4": -1.05, "H5": 0.53}, "work_function_eV": {"the_layer_alone": 3.99, "with_it": 4.03}, "wavenumbers_cm-1": "65 74 179 254 425 478 609 958 992 1158 1315 1437 2077 2943 3362", "to_the_nearest_spectators_Å": ["H3–H(l) 2.90", "H5–H(l) 3.05", "O4–H(l) 3.44"], "structure_Å": "C1 0.00 0.00 1.71; H2 -0.38 1.11 1.87; H3 0.83 -0.03 2.43; O4 -0.97 -0.93 2.14; H5 -1.64 -1.01 1.42; Ru(s) -0.51 1.36 0.00; Ru(s) 0.82 -1.05 0.04; H(l) 2.45 -2.44 2.46; H(l) -3.57 1.35 1.52; H(l) -1.95 -4.24 2.17"}, "notes": ["Some of the clean face's values are from a cell of another width."], "run_times": ["a search for a fragment's layers with the learned potential PET-MAD (200 atoms): 5,025 s on 16 vCPUs (AMD EPYC).", "anneals by molecular dynamics, and relaxations with a learned potential, and not DFT (130 atoms): 131 s on one shared H100.", "relaxations with a learned potential, and not DFT, 2 runs (130 to 135 atoms): 1 to 2 s each on one shared H100.", "rev-vdW-DF2 relaxation of a slab in our DFT code, 8 runs (130 to 135 atoms): 327 to 1,767 s each on 16 vCPUs (AMD EPYC, Intel Xeon).", "rev-vdW-DF2 single point on a slab in our DFT code, with a search for lower electronic states, 4 runs (130 to 135 atoms): 76 to 840 s each on 16 vCPUs (AMD EPYC).", "a search for a fragment's poses with the learned potential PET-MAD (105 atoms): 247 s on 16 vCPUs (AMD EPYC).", "a search for a fragment's poses among spectators with the learned potential PET-MAD (135 atoms): 657 s on 16 vCPUs (Intel Xeon).", "r²SCAN+rVV10 single point on a slab in our DFT code, with a search for lower electronic states, 2 runs (130 to 135 atoms): 1,019 to 1,600 s each on 16 vCPUs (Intel Xeon).", "optB88-vdW single point on a slab in our DFT code, with a search for lower electronic states, 2 runs (130 to 135 atoms): 98 to 100 s each on 16 vCPUs (AMD EPYC, Intel Xeon).", "RPBE single point on a slab in our DFT code, with a search for lower electronic states, 2 runs (130 to 135 atoms): 61 to 100 s each on 16 vCPUs (AMD EPYC, Intel Xeon).", "rev-vdW-DF2 force constants of an adsorbate by finite differences in our DFT code (135 atoms): 3,340 s on 16 vCPUs (Intel Xeon)."]}